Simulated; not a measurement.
{"material": "amorphous Ge₆S₅₇Se₃₇", "nominal_atomic_percent": {"Ge": 6.0, "S": 57.0, "Se": 37.0}, "how_its_cells_were_made": "A learned potential (a NEP) cooled 6 melts of about 100 atoms (starting temperature 1200 K) at 0.7 K/ps, under 0.3 GPa, and another, PET-MAD, annealed them. VASP, in r²SCAN+rVV10 without spin, then relaxed each glass's atoms and volume at 0 K. The melts were cooled under a load, which was chosen to bring six trial glasses near their measured densities. So fast a quench leaves more disorder than a real glass has, and the composition may really crystallise or unmix.", "cells": 6, "density": {"method": "The volume that VASP's r²SCAN+rVV10 gave after the learned potential's quench.", "known_error": "It was about 4% under the measured density in 32 chalcogenide glasses and films.", "g_per_cm3": 2.97}, "thermal_conductivity": {"method": "Calculated by the harmonic theory of Allen and Feldman, in r²SCAN+rVV10 without spin, by our plane-wave PAW DFT code. That relaxed each cell's atoms again at its volume, to 0.003 eV/Å, and found its force constants by perturbation theory, at 300 eV and Γ. They were interpolated to 4×4×4 wavevectors, with the long-ranged forces of the Born charges. A mode's diffusivity sums its couplings to the others by the heat flux, and we gave that sum's delta function a Gaussian's standard deviation of 0.49 to 0.52 meV, which is four spacings of the lower half of the modes. The modes have Bose–Einstein statistics, and the structure is frozen at every temperature. Anharmonicity, the long free paths of sound waves, any electrons' heat and a film's interfaces are left out.", "known_error": "It usually reads low, and it failed its check on changes. For about 35 chalcogenide glasses and films at room temperature, it gave a median of about 0.75 of the measured value, and 0.6 to 1.15 for eight in ten. Most bulk selenides read about 0.7, as did Ge₂Sb₂Te₅, the best-measured film, while one laboratory's films and two Te-rich glasses mostly read high. It followed the changes among bulk Ge–Ga–Se glasses, but among like tellurides it did worse than assuming none. Other temperatures are unchecked, and many such glasses soften or crystallise below 600 K.", "numerical_tests": "In tests on about ten chalcogenide cells, another k-point moved the value at 300 K by up to 4%, and the recommended 500 eV by about 1% at most. Leaving out the Born charges' forces lowered it by 2 to 6%. VASP's force constants, with our own sum, gave 7% more in one cell. Twice the atoms moved GeSe₂'s by −1 ± 3%.", "cautions": ["Some of these results are doubtful; see the notes after them."], "at_300_k_w_per_m_k": 0.128, "its_standard_error_over_the_cells": 0.003, "by_cell_at_300_k_w_per_m_k": {"1": 0.13, "2": 0.125, "3": 0.124, "4": 0.14, "5": 0.121, "6": 0.126}, "thermal_diffusivity_at_300_k_mm2_per_s": 0.0989, "by_temperature_w_per_m_k": {"100 K": 0.117, "150 K": 0.123, "200 K": 0.126, "250 K": 0.127, "300 K": 0.128, "400 K": 0.129, "500 K": 0.129, "600 K": 0.129}, "notes_on_the_results": {"cautions": ["In cells 2 and 4, some interpolated modes away from Γ are imaginary, and are left out."]}}, "minimum_thermal_conductivity": {"method": "Cahill and Pohl's formula, for comparison, with the speeds of sound from Voigt's averages of VASP's r²SCAN+rVV10 elastic constants. For those a learned potential proposed how the ions follow a strain.", "known_error": "It reads high. For about 35 chalcogenides, the value at 300 K was a median 1.3 times the measured one, and 1.1 to 2.1 for eight in ten. Such cells' Young's moduli average about 14% under the measured ones, so the speeds are probably a little low.", "longitudinal_and_transverse_speeds_km_per_s": [2.17, 1.13], "at_300_k_w_per_m_k": 0.26, "at_high_temperature_w_per_m_k": 0.26}, "thermodynamics": {"method": "Our harmonic sums over the same r²SCAN+rVV10 modes of our DFT code, at constant volume.", "known_error": "They weren't checked against measurements. They leave out anharmonicity, expansion, the glass transition and the configurational entropy.", "heat_capacity_j_per_g_k": {"100 K": 0.284, "150 K": 0.352, "200 K": 0.394, "250 K": 0.419, "300 K": 0.436, "400 K": 0.454, "500 K": 0.463, "600 K": 0.468}, "vibrational_entropy_at_300_k_j_per_k_and_mole_of_atoms": 37.0, "zero_point_energy_mev_per_atom": 35.9}, "vibrations": {"method": "Our sums over the same harmonic r²SCAN+rVV10 modes and Allen–Feldman diffusivities of our DFT code, with the cells pooled. A participation ratio is 1 where all atoms share a mode's energy equally.", "known_error": "They weren't checked against measurements. In four cells of various glasses, VASP's wavenumbers agreed within about 5 cm⁻¹ (root mean square). So small a cell describes the lowest band poorly, and overstates a localised mode's participation ratio.", "columns": ["per cent of the modes", "their mean diffusivity in mm²/s", "per cent of the conductivity at 300 K", "their mean participation ratio at Γ", "per cent of the infrared intensity at Γ, by the Born charges of every cell"], "by_wavenumber_per_cm": {"0 to 50": [16.2, 0.286, 51.8, 0.41, 0.8], "50 to 100": [19.4, 0.15, 32.1, 0.4, 2.8], "100 to 150": [13.8, 0.066, 9.9, 0.28, 5.2], "150 to 200": [10.4, 0.031, 3.4, 0.16, 5.9], "200 to 250": [7.6, 0.01, 0.8, 0.08, 6.4], "250 to 300": [5.2, 0.006, 0.3, 0.05, 8.1], "300 to 350": [7.5, 0.007, 0.5, 0.05, 16.7], "350 to 400": [10.3, 0.013, 1.1, 0.07, 40.0], "400 to 450": [3.9, 0.001, 0.0, 0.03, 5.7], "450 to 500": [4.2, 0.002, 0.0, 0.03, 4.5], "500 to 550": [1.2, 0.001, 0.0, 0.03, 2.1], "550 to 600": [0.3, 0.0, 0.0, 0.02, 0.6], "600 to 650": [0.1, 0.002, 0.0, 0.02, 1.3]}}, "dielectric_response": {"method": "Perturbation theory in r²SCAN+rVV10 by our DFT code, on one shifted k-point, with the ions' part from the harmonic modes at Γ. One soft mode can dominate that part in a cell, so these are medians over every cell.", "known_error": "These weren't checked against measurements, and defect levels in a quenched cell's gap can inflate them. In 99 chalcogenide cells the electronic constant was a median 6% above that of a method in VASP, and the static one 9%.", "electronic_dielectric_constant": 5.33, "static_dielectric_constant": 6.22, "mean_born_charges_e": {"Ge": 2.4, "S": -0.29, "Se": 0.05}}, "run_times": ["r²SCAN+rVV10 relaxation, perturbation theory with a field and Allen–Feldman sums in our DFT code, 6 runs (100 atoms): 666 to 891 s each on 16 vCPUs (AMD EPYC)."]}